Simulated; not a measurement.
{"formula": "Al(OH)2I·2H2O", "space_group": "C2/c", "property": "phonon spectrum", "method": {"name": "harmonic phonons by finite displacements in r²SCAN+rVV10", "program": "The DFT code for the forces and phonopy 4.13 for the interpolation, with our own scripts for the force constants and sums", "known_error": "In our tests of r²SCAN on insulators without moments, the highest optical frequency at Γ, without any longitudinal shift, was typically 1.3% from the measured one (91 crystals) and the entropy at 298 K 1.2% (62), with nine in ten within about 6 and 4%, but one soft polar mode was 30% too low."}, "notes": ["The force constants are from frozen waves at 6 distinct wavevectors, on a superlattice that is at least 10 Å across.", "The LO–TO splitting is from Born charges and ε∞ found by perturbation theory with r²SCAN.", "The optical frequencies at Γ are without the shift of the longitudinal modes.", "The sums over the modes are given whether or not the crystal survives to each temperature, and leave out anharmonicity and thermal expansion.", "An instability between the calculated wavevectors could be missed, as could a weak one to a uniform strain.", "The Debye temperature is that of a Debye spectrum with the same mean frequency, and can lie far from the usual one, which rests on the sound waves.", "The dispersion's lines are in the reciprocal axes of the conventional cell, and run from Γ up to the wave that doubles the primitive cell. A point with * is interpolated, which is least sure for the lowest branches, and can make a real mode imaginary. At ζ = 0 the longitudinal modes have their shift for that direction.", "Wavevectors q are in the reciprocal axes of the conventional cell. After ≡ comes the shortest equivalent one.", "The values leave out spin–orbit coupling.", "The remaining notes are on the crystal's structure and ground state.", "The gap in r²SCAN+rVV10 is typically 20 to 30% too narrow, by our tests.", "With spin–orbit coupling a gap in r²SCAN+rVV10 is usually too narrow, so it needn't be nearer the real one than the gap without."], "caution": "Some of these results are doubtful; see the notes after them.", "values": {"has_imaginary_modes": null, "highest_frequency_cm-1": 3748, "optical_frequencies_at_gamma_cm-1": [28, 56, 73, 77, 80, 94, 110, 139, 180, 183, 186, 207, 209, 213, 262, 267, 271, 305, 306, 321, 330, 356, 368, 377, 383, 385, 414, 415, 427, 429, 465, 493, 498, 513, 523, 538, 572, 580, 591, 619, 623, 635, 639, 670, 697, 706, 737, 747, 781, 912, 931, 944, 959, 1619, 1629, 1632, 1637, 3391, 3397, 3419, 3423, 3505, 3509, 3534, 3548, 3701, 3711, 3728, 3734], "highest_longitudinal_frequency_at_gamma_cm-1": 3748, "frequencies_at_zone_boundary_cm-1": {"q = (1/2, 1/2, 0)": [21, 39, 44, 51, 66, 70, 76, 84, 87, 113, 136, 175, 183, 185, 204, 210, 214, 265, 272, 274, 305, 315, 321, 333, 348, 362, 377, 389, 398, 416, 417, 426, 447, 466, 478, 493, 514, 527, 561, 572, 585, 597, 619, 626, 638, 651, 662, 700, 707, 736, 737, 783, 910, 935, 945, 959, 1626, 1629, 1634, 1637, 3394, 3397, 3424, 3427, 3514, 3520, 3542, 3552, 3707, 3721, 3736, 3736], "q = (1, 0, 0) ≡ (0, 1, 0)": [30, 41, 43, 46, 48, 57, 68, 82, 97, 117, 134, 178, 179, 187, 201, 216, 216, 268, 269, 272, 305, 321, 330, 332, 333, 361, 383, 395, 401, 402, 416, 421, 473, 480, 483, 491, 519, 543, 558, 569, 583, 608, 616, 624, 627, 652, 663, 702, 715, 738, 749, 769, 911, 934, 938, 965, 1620, 1630, 1634, 1639, 3391, 3397, 3415, 3459, 3505, 3509, 3532, 3561, 3701, 3711, 3731, 3742], "q = (1, 0, 1/2)": [36, 36, 43, 43, 66, 66, 78, 78, 128, 128, 165, 165, 195, 195, 216, 216, 238, 238, 275, 275, 282, 282, 331, 331, 368, 368, 379, 379, 419, 419, 432, 432, 442, 442, 471, 471, 526, 526, 567, 567, 590, 590, 613, 613, 645, 645, 687, 687, 718, 718, 754, 754, 936, 936, 960, 960, 1622, 1622, 1640, 1640, 3403, 3403, 3418, 3418, 3507, 3507, 3544, 3544, 3710, 3710, 3726, 3726], "q = (0, 0, 1/2)": [42, 42, 52, 52, 63, 63, 82, 82, 125, 125, 162, 162, 191, 191, 218, 218, 242, 242, 276, 276, 284, 284, 331, 331, 366, 366, 371, 371, 414, 414, 431, 431, 441, 441, 472, 472, 540, 540, 570, 570, 581, 581, 619, 619, 641, 641, 686, 686, 719, 719, 745, 745, 936, 936, 960, 960, 1622, 1622, 1642, 1642, 3404, 3404, 3420, 3420, 3507, 3507, 3544, 3544, 3710, 3710, 3727, 3727], "q = (1/2, 1/2, 1/2)": [45, 45, 50, 51, 67, 74, 78, 78, 121, 128, 161, 166, 190, 196, 217, 217, 237, 241, 275, 276, 281, 284, 331, 333, 369, 374, 379, 396, 404, 411, 425, 429, 435, 451, 462, 472, 527, 540, 565, 570, 572, 600, 611, 626, 637, 646, 684, 686, 718, 721, 748, 756, 933, 936, 959, 962, 1623, 1630, 1634, 1642, 3400, 3408, 3414, 3420, 3508, 3515, 3532, 3550, 3707, 3708, 3727, 3728]}, "dispersion_cm-1": {"(ζ, 0, 0)": {"ζ = 0": [0, 0, 0, 28, 56, 73, 77, 80, 96, 110, 158, 180, 183, 186, 207, 209, 213, 262, 267, 271, 306, 311, 321, 330, 356, 369, 377, 385, 385, 414, 415, 427, 429, 466, 493, 498, 513, 523, 560, 572, 580, 593, 623, 630, 635, 639, 670, 697, 706, 737, 747, 796, 912, 932, 944, 959, 1623, 1629, 1632, 1637, 3396, 3397, 3419, 3423, 3509, 3534, 3543, 3548, 3701, 3728, 3734, 3746], "ζ = 1/2*": [29, 34, 45, 52, 66, 67, 78, 84, 87, 112, 138, 176, 182, 184, 204, 211, 215, 267, 271, 273, 308, 310, 321, 333, 349, 362, 380, 386, 395, 417, 417, 429, 446, 465, 479, 494, 513, 532, 562, 571, 581, 601, 617, 622, 638, 650, 663, 701, 708, 736, 737, 783, 910, 935, 945, 958, 1627, 1627, 1635, 1637, 3391, 3400, 3421, 3429, 3514, 3519, 3541, 3553, 3707, 3724, 3726, 3744], "ζ = 1": [30, 41, 43, 46, 48, 57, 68, 82, 97, 117, 134, 178, 179, 187, 201, 216, 216, 268, 269, 272, 305, 321, 330, 332, 333, 361, 383, 395, 401, 402, 416, 421, 473, 480, 483, 491, 519, 543, 558, 569, 583, 608, 616, 624, 627, 652, 663, 702, 715, 738, 749, 769, 911, 934, 938, 965, 1620, 1630, 1634, 1639, 3391, 3397, 3415, 3459, 3505, 3509, 3532, 3561, 3701, 3711, 3731, 3742]}, "(0, ζ, 0)": {"ζ = 0": [0, 0, 0, 28, 56, 73, 77, 85, 94, 110, 139, 180, 185, 186, 207, 209, 213, 262, 267, 276, 305, 321, 330, 332, 356, 368, 377, 383, 385, 415, 417, 427, 443, 465, 498, 501, 513, 538, 543, 572, 591, 619, 619, 623, 639, 639, 670, 697, 706, 737, 751, 781, 912, 931, 944, 966, 1619, 1629, 1635, 1637, 3391, 3397, 3419, 3459, 3505, 3509, 3534, 3557, 3701, 3711, 3734, 3734], "ζ = 1/2*": [19, 30, 32, 32, 53, 62, 77, 85, 94, 113, 136, 179, 181, 188, 205, 211, 215, 265, 267, 276, 305, 321, 330, 331, 344, 365, 379, 390, 392, 411, 419, 420, 458, 471, 492, 497, 515, 543, 547, 572, 588, 613, 619, 626, 630, 645, 668, 701, 708, 737, 750, 776, 912, 932, 942, 966, 1619, 1630, 1634, 1639, 3389, 3399, 3417, 3459, 3505, 3509, 3533, 3559, 3701, 3711, 3731, 3739], "ζ = 1": [30, 41, 43, 46, 48, 57, 68, 82, 97, 117, 134, 178, 179, 187, 201, 216, 216, 268, 269, 272, 305, 321, 330, 332, 333, 361, 383, 395, 401, 402, 416, 421, 473, 480, 483, 491, 519, 543, 558, 569, 583, 608, 616, 624, 627, 652, 663, 702, 715, 738, 749, 769, 911, 934, 938, 965, 1620, 1630, 1634, 1639, 3391, 3397, 3415, 3459, 3505, 3509, 3532, 3561, 3701, 3711, 3731, 3742]}, "(0, 0, ζ)": {"ζ = 0": [0, 0, 0, 28, 56, 73, 79, 80, 100, 110, 140, 180, 183, 186, 207, 209, 213, 262, 267, 271, 306, 306, 321, 330, 356, 373, 377, 384, 385, 414, 415, 427, 429, 468, 493, 498, 513, 523, 540, 572, 580, 614, 623, 635, 639, 648, 670, 697, 706, 737, 747, 784, 912, 944, 956, 959, 1621, 1629, 1632, 1637, 3397, 3419, 3422, 3423, 3506, 3509, 3534, 3548, 3701, 3728, 3733, 3734], "ζ = 1/4*": [34, 40, 40, 48, 54, 68, 75, 90, 120, 121, 155, 173, 190, 191, 201, 203, 226, 250, 255, 275, 290, 307, 333, 336, 358, 363, 364, 384, 397, 421, 422, 427, 447, 454, 478, 479, 520, 547, 552, 566, 575, 608, 611, 633, 645, 649, 670, 694, 710, 731, 747, 760, 923, 945, 957, 957, 1622, 1626, 1639, 1640, 3394, 3415, 3423, 3423, 3507, 3508, 3536, 3549, 3706, 3723, 3725, 3733], "ζ = 1/2": [42, 42, 52, 52, 63, 63, 82, 82, 125, 125, 162, 162, 191, 191, 218, 218, 242, 242, 276, 276, 284, 284, 331, 331, 366, 366, 371, 371, 414, 414, 431, 431, 441, 441, 472, 472, 540, 540, 570, 570, 581, 581, 619, 619, 641, 641, 686, 686, 719, 719, 745, 745, 936, 936, 960, 960, 1622, 1622, 1642, 1642, 3404, 3404, 3420, 3420, 3507, 3507, 3544, 3544, 3710, 3710, 3727, 3727]}}, "density_of_states": {"bin_width_cm-1": 200, "percent_of_modes": [19, 20, 18, 15, 6, 0, 0, 0, 6, 0, 0, 0, 0, 0, 0, 0, 1, 10, 6]}, "mean_frequency_cm-1": 1004, "mean_frequency_by_element_cm-1": {"Al": 428, "O": 465, "H": 1616, "I": 60}, "debye_temperature_of_the_mean_frequency_K": 1925, "widest_gap_cm-1": 1746, "branch_groups": [{"branches": 36, "range_cm-1": [0, 501], "kinetic_energy_percent": {"O": 47, "H": 28, "I": 17}}, {"branches": 16, "range_cm-1": [512, 796], "kinetic_energy_percent": {"H": 48, "O": 36, "Al": 16}}, {"branches": 4, "range_cm-1": [910, 966], "kinetic_energy_percent": {"H": 84, "O": 15}}, {"branches": 4, "range_cm-1": [1619, 1643], "kinetic_energy_percent": {"H": 93}}, {"branches": 4, "range_cm-1": [3389, 3459], "kinetic_energy_percent": {"H": 95}}, {"branches": 4, "range_cm-1": [3505, 3561], "kinetic_energy_percent": {"H": 94}}, {"branches": 4, "range_cm-1": [3701, 3748], "kinetic_energy_percent": {"H": 94}}], "zero_point_energy_meV_per_atom": 186.6, "vibrational_free_energy_meV_per_atom": {"50 K": 186, "100 K": 184, "200 K": 176, "298 K": 163, "600 K": 97, "1000 K": -34}, "vibrational_entropy_J_per_K_mol_atoms": {"50 K": 2.1, "100 K": 4.9, "200 K": 10.4, "298 K": 15.2, "600 K": 26.5, "1000 K": 36.2}, "isochoric_heat_capacity_J_per_K_mol_atoms": {"50 K": 2.9, "100 K": 5.6, "200 K": 10.5, "298 K": 13.7, "600 K": 18.0, "1000 K": 20.2}, "isochoric_specific_heat_at_298_K_J_per_g_K": 0.736, "mean_on_site_force_constant_N_per_m": {"Al": 367, "O": 534, "H": 265, "I": 36}, "rms_displacement_along_one_axis_at_298_K_Å": null, "rms_displacement_along_one_axis_at_0_K_Å": null, "rms_displacement_by_axis_at_298_K_Å": null}, "structure": {"cell": {"a": 9.546, "b": 13.448, "c": 5.171, "beta": 121.73}, "sites": [["Al", "4e", 0, 0.0489, 0.25], ["O", "8f", 0.122, 0.0396, 0.6691], ["O", "8f", 0.1388, 0.1605, 0.2744], ["H", "8f", 0.0899, 0.2127, 0.1188], ["H", "8f", 0.2239, 0.0721, 0.8126], ["H", "8f", 0.2455, 0.1457, 0.2998], ["I", "4e", 0, 0.6468, 0.25]], "relaxed_in": "r²SCAN+rVV10", "starting_structure": "a measured one from the Crystallography Open Database"}, "ground_state": {"method": "r²SCAN+rVV10", "program": "dft", "energy_above_hull_meV_per_atom": 0, "magnetic_order": "none"}, "notes_on_the_results": {"notes": ["The zone's boundary is listed only where a wave doubles the cell. The softest mode there has 57% of its kinetic energy on I, 29% on O and 12% on Al.", "A mode at Γ or on the zone's boundary is too soft, beside the calculation's noise, to be sure of its frequency or that it's real, so the displacements are unsettled and may be far off, and the sums at 50 to 200 K are less sure than the rest."]}, "run_times": {"this_property": ["r²SCAN+rVV10 single point (24 atoms, 48 k-points): 22 s on 4 vCPUs (AMD EPYC).", "r²SCAN+rVV10 single point, 167 runs: from 8 s (24 atoms, 48 k-points) to 21 s (48 atoms, 24 k-points) on 16 vCPUs (AMD EPYC), summing to 41 min.", "r²SCAN DFPT permittivity and Born charges with their ground state (24 atoms, 45 k-points, further k-points of its own for the field's response): 14 s on 16 vCPUs (AMD EPYC).", "phonopy, phonon spectrum and thermal properties from given force constants (24 atoms): 34 s on 4 vCPUs (Intel Xeon).", "phonopy, phonon density of states from given force constants (24 atoms): 14 s on 4 vCPUs (Intel Xeon).", "phonopy, phonon dispersion from given force constants (24 atoms): 2 s on 4 vCPUs (Intel Xeon).", "Together these used 11 vCPU-hours."]}}